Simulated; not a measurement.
{"series": "H2* + O* → OH* + H* on Ru(10-15)", "what_changes": "the layer that covers the face", "about": "These values are gathered from the members' own records, and the series may have further members that aren't given here. A pair of members is compared in the methods that have both. The methods disagree on it if two put it in opposite orders, each by more than any stated margin, and it's otherwise too close to tell if one is within that margin. Signs are counted likewise. A percentage is null where the mean size is within the margin. Agreement between methods doesn't show that they're right.", "quantities": [{"quantity": "the top above the reactants, in eV", "methods_and_checks": ["Plane-wave PAW DFT. rev-vdW-DF2 made the structures and vibrations, from starts that learned potentials proposed, and r²SCAN+rVV10, optB88-vdW and RPBE are single points on those structures. optB88-vdW is close kin to rev-vdW-DF2, so their agreement shows little. RPBE has no dispersion, so it binds large fragments too weakly, to the slab and to each other. A star marks what is adsorbed. Energies are electronic, with no zero-point energy unless they say so. PET-MAD ran with D3 dispersion. A covered cell keeps its whole layer, and no barrier to getting through that is counted. Against 15 barriers of small molecules on Ru, Rh, Ir and NiAl, derived from measurements (three are those of functionals that match molecular beams, one of them RPBE), the mean absolute error was 0.41 eV (46% of the mean size) in rev-vdW-DF2, 0.50 (55%) in r²SCAN+rVV10, 0.35 (39%) in optB88-vdW and 0.16 (18%) in RPBE. On average rev-vdW-DF2 put the 7 from the gas 0.56 eV (77%) too low, the 5 splittings on the surface 0.29 eV (31%) too low and the 3 recombinations 0.28 eV (22%) too high. In rev-vdW-DF2, 29 differences between them of over 0.2 eV (0.87 on average) were 58% off, and 86% had the right sign. So rev-vdW-DF2 missed our pass mark (0.2 eV and 25%, with differences under 50% off and 85% right in sign). RPBE met it. Trends between faces are barely tested. No measured case had a halogen, a precursor or a large ligand, or was on Mo or a silicide. That check is of clean faces. Among spectators only two values were checked, water's binding among O on Ru and CO's barrier to burning among O on Rh (with 0.44 of a layer, against the measured 0.5), and the mean absolute error was 0.18 eV (20% of the mean size) in rev-vdW-DF2, 0.33 (37%) in r²SCAN+rVV10, 0.18 (21%) in optB88-vdW and 0.27 (30%) in RPBE. These are too few for a pass."], "members": [{"member": "none", "rev-vdW-DF2": 0.91, "r²SCAN+rVV10": 0.95, "optB88-vdW": 0.95, "RPBE": 1.0}, {"member": "O*, 12 in the cell, or 8.9 a nm²", "note": "Its own record lists doubts. ", "rev-vdW-DF2": 0.46, "r²SCAN+rVV10": 0.44, "optB88-vdW": 0.54, "RPBE": 0.55}], "agreement": {"margin": 0.05, "all methods but RPBE": {"on_each_member's_sign": {"agree": 2, "disagree": 0}, "on_each_pair's_order": {"agree": 1, "disagree": 0}}, "all methods": {"on_each_member's_sign": {"agree": 2, "disagree": 0}, "on_each_pair's_order": {"agree": 1, "disagree": 0}}, "r²SCAN+rVV10 against rev-vdW-DF2": {"on_each_member's_sign": {"agree": 2, "disagree": 0}, "on_each_pair's_order": {"agree": 1, "disagree": 0}, "mean_difference": 0.01, "mean_absolute_difference_as_percent_of_the_mean_size": 4.4, "mean_absolute_difference_in_changes_between_members_as_percent_of_their_mean_size": 13.3}, "optB88-vdW against rev-vdW-DF2": {"on_each_member's_sign": {"agree": 2, "disagree": 0}, "on_each_pair's_order": {"agree": 1, "disagree": 0}, "mean_difference": 0.06, "mean_absolute_difference_as_percent_of_the_mean_size": 8.8, "mean_absolute_difference_in_changes_between_members_as_percent_of_their_mean_size": 8.9}, "RPBE against rev-vdW-DF2": {"on_each_member's_sign": {"agree": 2, "disagree": 0}, "on_each_pair's_order": {"agree": 1, "disagree": 0}, "mean_difference": 0.09, "mean_absolute_difference_as_percent_of_the_mean_size": 13.1, "mean_absolute_difference_in_changes_between_members_as_percent_of_their_mean_size": 0.0}}}]}